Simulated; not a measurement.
{"formula": "ZrTi5N4", "space_group": "C2/m", "property": "band gap", "method": {"name": "HSE06, without phonons or spin–orbit coupling", "program": "dft", "known_error": "In our tests HSE06 closed several narrow gaps, of up to 0.3 eV, and an optical one of 0.75 eV. A zero can also be false where the real crystal has a lower symmetry."}, "notes": ["The calculation keeps the crystal's symmetry, so it could miss a gap that needs orbitals or charges to order, or atoms to pair."], "structure": {"cell": {"a": 13.036, "b": 3.062, "c": 6.178, "beta": 105.13}, "sites": [["Zr", "2a", 0, 0, 0], ["Ti", "2c", 0, 0, 0.5], ["Ti", "4i", 0.3259, 0, 0.6781], ["Ti", "4i", 0.3348, 0, 0.1492], ["N", "4i", 0.1738, 0, 0.0906], ["N", "4i", 0.4936, 0, 0.73]], "relaxed_in": "r²SCAN", "starting_structure": "a calculated one from the Alexandria database"}, "values": {"band_gap_eV": 0.0}, "ground_state": {"method": "r²SCAN", "program": "dft", "energy_above_hull_meV_per_atom": 85, "band_gap_eV": 0.0, "magnetic_order": "none"}, "run_times": {"this_property": ["HSE06 single point with band energies (10 atoms, 135 k-points, bands at 16 k-points): 2.1 min on 16 vCPUs (AMD EPYC).", "HSE06 single point (10 atoms, 135 k-points): 45 s on 16 vCPUs (Intel Xeon).", "Together these used 46 vCPU-minutes."]}}